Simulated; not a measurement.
{"material": "amorphous SiO₂/largely crystalline HfO₂ with an oxide layer of 75% Sn and 25% Ce", "family": "dipole layers between amorphous silica and largely crystalline hafnia", "design": {"dopant": "Sn", "codopant": "Ce", "share": 25}, "added_cations_1e14_per_cm2": {"Ce": 1.81, "Sn": 5.44}, "method": "Learned potentials made this structure. NEP89 quenched the two films, and PET-MAD relaxed them, and then, with every mass set to 25 u, melted the middle of the stack at 5000 K, held it at 3200 K for 4.5 ps, cooled it to 1400 K in 9 ps and then to 100 K, and relaxed it. r²SCAN at 500 eV (PAW, Γ point, dipole correction) then relaxed it for up to 12 steps, towards 0.12 eV/Å. Atoms tagged 0 stayed where the potentials put them, and those tagged 2 moved as one body. The undoped stacks' and crystalline oxides' values were calculated beforehand in the DFT code, with the same PAW files. A threshold shift is the vacuum step of a blank, which is the same stack with a layer of HfO₂, less this stack's.", "check_against_measurements": "This method missed its check: for six elements, differences between mean shifts were 0.32 V off, where 0.25 was allowed and predicting no change gives 0.44. That supports a large change's direction, and not its size. The other quantities are unchecked. No measured shift was compared for Ce. No measured shift was compared for Sn.", "limits": "There is no silicon channel, gate metal or fixed charge, and the layer was put at the interface by hand. The potentials have no explicit long-range electrostatics. PET-MAD's energies favour large dipoles more than r²SCAN's do, so it probably exaggerates differences between layers. The slab's free faces can set its gap. The melt's height is fixed by an assumed volume for each oxide, which the added thickness mostly repeats.", "note": "This is one small glass. Its step scatters from glass to glass by 0.6 to 1.2 V, depending on the layer, so only the mean of many is a prediction. A state's shares are as the DFT code divides it among the atoms, and another division would give other shares.", "zero_of_the_shifts": "The blank only adds HfO₂ to HfO₂, which should shift nothing, yet its vacuum step lies 0.26 ± 0.05 V from that of the stack with no layer, for an unknown cause. So the zero of these shifts is unsure by about that much, and those from the blank were mostly more negative than the measured ones. This layer's mean shift is negative from the blank and positive from the stack with no layer, so the calculation doesn't show which way it moves a threshold.", "threshold_shift_of_all_cells_V": {"mean": -0.17, "standard_error": 0.061, "cells": 120, "mean_from_the_stack_with_no_layer": 0.108}, "r2SCAN": {"vacuum_step_hafnia_less_silica_eV": -1.173, "slab_gap_eV": 0.99, "highest_filled_state_shares": {"O": 0.95, "Si": 0.0, "Hf": 0.05, "Sn": 0.0, "Ce": 0.0}, "lowest_empty_state_shares": {"O": 0.03, "Si": 0.0, "Hf": 0.0, "Sn": 0.0, "Ce": 0.97}, "threshold_shift_V": 0.257, "largest_force_left_eV_per_angstrom": 0.083, "dopants": {"Ce": {"effective_coordination_number": 4.33, "oxygen_bond_angstrom": 2.21, "share_of_its_oxygens_on_Si": 0.3, "share_of_its_oxygens_on_Hf": 0.5}, "Sn": {"effective_coordination_number": 4.91, "oxygen_bond_angstrom": 2.022, "share_of_its_oxygens_on_Si": 0.31, "share_of_its_oxygens_on_Hf": 0.62}}, "Si_O_Si_bridges": 42, "oxygens_on_one_Si": 12, "O_O_bonds": 0}, "structure_from_the_learned_potentials": {"cell_angstrom": [10.5, 10.5, 30.0], "elements": "O O O O O O O O O O Si O O Si O Si O Si Si Si O O Si O Si Si O O O O O O O O O Si Si Si Si O O O O Si Si Si Si O O O O O O Si O Si Si Si O Si Si O O O Si O O O O O O O O O Hf O O Hf O O O O Hf Hf O Hf Hf O O O O O O O Hf Hf Hf O O O Hf O O O O Hf O O O O O Hf Hf O O O O Hf O O O Hf Hf O O Hf Hf O O O Hf O Hf O O Hf Hf O Hf O Hf O O O O Sn O Sn O Sn Ce O Sn O O O O O O O O O O O Sn Sn O Ce", "tags": "111111010110011001101100110001111110100000001100101011010100010101000000212212122222111121121111122112211112221212222211212122112222211111212211111111111111111111111111", "positions_angstrom": [[1.91, 5.16, 11.975], [3.898, 6.48, 13.142], [9.461, 10.04, 10.898], [1.336, 0.497, 10.188], [9.965, 4.776, 11.071], [9.923, 2.359, 15.344], [4.453, 9.65, 6.984], [2.813, 2.07, 13.859], [8.537, 1.467, 6.536], [8.613, 6.994, 10.876], [3.53, 5.342, 12.038], [7.376, 3.233, 5.223], [0.946, 4.693, 7.225], [3.861, 2.395, 12.665], [5.52, 10.48, 10.688], [6.876, 3.673, 9.146], [5.668, 2.308, 6.748], [6.37, 0.596, 13.413], [1.757, 2.04, 10.504], [7.638, 4.477, 6.264], [7.514, 4.693, 10.196], [6.956, 2.111, 9.663], [7.037, 1.801, 6.008], [3.736, 7.984, 9.043], [0.26, 2.932, 16.607], [10.456, 10.304, 9.7], [4.227, 7.091, 6.637], [0.634, 2.072, 6.816], [2.06, 8.692, 7.118], [8.171, 8.792, 12.745], [4.204, 3.968, 12.515], [4.056, 5.798, 10.57], [9.92, 2.584, 17.921], [0.823, 2.706, 11.648], [8.52, 6.603, 15.608], [10.15, 5.696, 7.248], [8.569, 7.253, 12.479], [1.544, 3.213, 7.554], [5.978, 0.838, 9.395], [6.539, 0.26, 5.631], [0.088, 8.867, 8.95], [5.784, 6.479, 8.613], [7.687, 3.846, 7.762], [4.573, 2.698, 7.874], [4.993, 9.298, 11.678], [4.801, 7.015, 9.812], [0.469, 8.68, 7.368], [9.09, 5.178, 6.123], [5.509, 7.923, 10.959], [5.279, 3.87, 8.788], [5.719, 9.614, 13.125], [10.352, 9.984, 6.592], [3.229, 1.982, 11.205], [8.822, 10.204, 12.326], [9.738, 0.863, 8.723], [0.558, 4.239, 12.1], [5.798, 6.813, 7.006], [8.895, 5.561, 10.2], [4.536, 1.378, 8.83], [9.944, 0.983, 7.122], [3.575, 8.362, 7.454], [1.325, 6.762, 15.319], [6.461, 5.6, 6.177], [0.339, 4.587, 16.387], [6.073, 9.755, 6.847], [5.27, 1.7, 13.041], [9.519, 5.755, 8.742], [6.605, 8.215, 6.695], [3.15, 3.108, 7.213], [6.627, 10.364, 8.263], [1.504, 2.949, 9.142], [10.481, 7.232, 6.851], [4.623, 1.371, 22.96], [9.928, 0.098, 13.436], [1.12, 8.092, 24.35], [1.118, 9.346, 22.766], [4.814, 8.021, 18.886], [6.369, 5.508, 23.249], [2.859, 10.339, 17.463], [1.123, 6.621, 22.962], [6.369, 4.133, 24.72], [8.117, 9.348, 22.767], [9.87, 5.509, 23.249], [4.622, 2.841, 24.351], [5.584, 4.727, 15.104], [1.039, 4.101, 20.605], [8.185, 9.349, 20.619], [1.685, 9.824, 15.234], [8.12, 6.624, 22.959], [9.696, 8.066, 20.698], [4.599, 0.19, 15.701], [1.123, 4.095, 22.77], [6.337, 5.278, 21.188], [5.028, 5.079, 19.062], [4.724, 3.972, 20.663], [9.979, 1.295, 19.489], [4.566, 9.061, 16.978], [2.872, 1.693, 24.777], [2.87, 4.134, 24.728], [9.529, 9.766, 16.369], [6.273, 1.462, 19.024], [9.865, 1.694, 24.777], [2.872, 6.944, 24.777], [9.673, 2.941, 20.632], [8.098, 0.458, 19.05], [5.207, 4.42, 17.055], [7.972, 8.02, 18.758], [6.37, 9.384, 24.725], [8.121, 1.376, 22.951], [4.62, 6.623, 22.958], [2.886, 4.81, 21.056], [9.868, 0.258, 23.25], [2.806, 0.885, 19.242], [6.369, 6.942, 24.776], [9.87, 6.944, 24.775], [4.626, 9.347, 22.764], [4.617, 4.096, 22.768], [2.87, 0.258, 23.249], [6.512, 8.695, 16.298], [0.786, 10.429, 18.759], [1.119, 1.371, 22.966], [1.091, 9.231, 17.168], [4.622, 8.092, 24.349], [9.64, 0.2, 21.152], [2.87, 9.385, 24.718], [8.12, 2.842, 24.346], [4.909, 9.265, 20.568], [4.942, 10.466, 18.802], [8.12, 4.1, 22.764], [6.375, 1.691, 24.774], [8.119, 8.093, 24.35], [9.869, 4.136, 24.721], [6.372, 0.256, 23.249], [0.943, 5.463, 19.011], [9.913, 5.372, 21.106], [9.737, 6.683, 19.413], [8.089, 4.156, 20.731], [6.514, 7.98, 20.811], [1.12, 2.844, 24.354], [10.043, 7.034, 13.155], [2.871, 5.506, 23.254], [9.865, 9.386, 24.722], [8.084, 5.491, 19.204], [3.267, 4.698, 16.937], [7.625, 0.792, 12.368], [10.15, 5.802, 14.747], [2.466, 7.821, 17.561], [2.841, 1.001, 15.513], [4.089, 7.919, 15.354], [1.816, 5.949, 17.188], [6.025, 6.642, 14.743], [7.105, 0.741, 14.869], [6.315, 6.672, 19.187], [6.356, 0.078, 21.049], [6.629, 2.829, 20.443], [10.31, 7.587, 17.62], [6.113, 2.688, 17.525], [10.496, 4.262, 13.603], [4.223, 2.326, 19.609], [1.478, 2.277, 19.864], [3.428, 9.152, 12.128], [1.727, 2.192, 16.681], [3.128, 10.338, 20.865], [7.416, 6.339, 13.145], [8.359, 8.171, 16.816], [9.04, 0.694, 15.064], [6.205, 6.191, 17.143], [2.575, 8.113, 13.834]]}, "structure_after_r2SCAN": {"cell_angstrom": [10.5, 10.5, 30.0], "elements": "O O O O O O O O O O Si O O Si O Si O Si Si Si O O Si O Si Si O O O O O O O O O Si Si Si Si O O O O Si Si Si Si O O O O O O Si O Si Si Si O Si Si O O O Si O O O O O O O O O Hf O O Hf O O O O Hf Hf O Hf Hf O O O O O O O Hf Hf Hf O O O Hf O O O O Hf O O O O O Hf Hf O O O O Hf O O O Hf Hf O O Hf Hf O O O Hf O Hf O O Hf Hf O Hf O Hf O O O O Sn O Sn O Sn Ce O Sn O O O O O O O O O O O Sn Sn O Ce", "tags": "111111010110011001101100110001111110100000001100101011010100010101000000212212122222111121121111122112211112221212222211212122112222211111212211111111111111111111111111", "positions_angstrom": [[1.923, 5.174, 11.948], [3.868, 6.541, 13.156], [9.519, 10.049, 10.946], [1.344, 0.513, 10.194], [9.955, 4.806, 11.103], [9.705, 2.567, 15.381], [4.453, 9.65, 6.984], [2.815, 2.111, 13.833], [8.537, 1.467, 6.536], [8.602, 7.01, 10.873], [3.531, 5.384, 12.053], [7.376, 3.233, 5.223], [0.946, 4.693, 7.225], [3.865, 2.445, 12.647], [5.531, 10.492, 10.692], [6.876, 3.673, 9.146], [5.668, 2.308, 6.748], [6.364, 0.63, 13.391], [1.745, 2.062, 10.511], [7.638, 4.477, 6.264], [7.516, 4.697, 10.194], [6.956, 2.112, 9.663], [7.037, 1.801, 6.008], [3.736, 7.984, 9.043], [0.172, 3.072, 16.589], [10.464, 10.31, 9.706], [4.227, 7.091, 6.637], [0.634, 2.072, 6.816], [2.06, 8.692, 7.118], [8.182, 8.813, 12.765], [4.219, 4.018, 12.539], [4.072, 5.82, 10.586], [9.916, 2.716, 17.95], [0.811, 2.732, 11.659], [8.568, 6.791, 15.601], [10.15, 5.696, 7.248], [8.589, 7.277, 12.474], [1.544, 3.213, 7.554], [5.978, 0.838, 9.395], [6.539, 0.26, 5.631], [0.088, 8.867, 8.95], [5.784, 6.479, 8.613], [7.687, 3.846, 7.762], [4.573, 2.698, 7.874], [5.007, 9.314, 11.672], [4.808, 7.026, 9.812], [0.469, 8.68, 7.368], [9.09, 5.178, 6.123], [5.521, 7.936, 10.961], [5.279, 3.87, 8.788], [5.72, 9.634, 13.126], [10.352, 9.984, 6.592], [3.227, 2.044, 11.192], [8.833, 10.23, 12.352], [9.738, 0.863, 8.723], [0.568, 4.272, 12.114], [5.798, 6.813, 7.006], [8.893, 5.572, 10.203], [4.536, 1.378, 8.83], [9.944, 0.983, 7.122], [3.575, 8.362, 7.454], [1.348, 6.866, 15.327], [6.461, 5.6, 6.177], [0.294, 4.731, 16.411], [6.073, 9.755, 6.847], [5.267, 1.728, 13.0], [9.519, 5.755, 8.742], [6.605, 8.215, 6.695], [3.15, 3.108, 7.213], [6.627, 10.364, 8.263], [1.504, 2.949, 9.142], [10.481, 7.232, 6.851], [4.637, 1.522, 23.016], [9.904, 0.165, 13.487], [1.135, 8.244, 24.405], [1.132, 9.498, 22.822], [4.823, 8.156, 18.934], [6.384, 5.659, 23.305], [2.864, 10.516, 17.49], [1.137, 6.772, 23.017], [6.383, 4.284, 24.775], [8.131, 9.5, 22.822], [9.885, 5.661, 23.305], [4.637, 2.992, 24.407], [5.552, 4.867, 15.166], [1.057, 4.259, 20.653], [8.203, 9.515, 20.673], [1.693, 9.907, 15.26], [8.134, 6.775, 23.015], [9.704, 8.225, 20.744], [4.562, 0.263, 15.681], [1.138, 4.246, 22.825], [6.347, 5.442, 21.236], [5.038, 5.226, 19.11], [4.735, 4.126, 20.723], [9.995, 1.452, 19.535], [4.572, 9.188, 17.026], [2.887, 1.844, 24.833], [2.884, 4.285, 24.783], [9.533, 9.925, 16.42], [6.267, 1.605, 19.102], [9.88, 1.846, 24.832], [2.887, 7.096, 24.833], [9.692, 3.108, 20.659], [8.103, 0.612, 19.104], [5.191, 4.556, 17.114], [7.99, 8.169, 18.802], [6.384, 9.536, 24.78], [8.135, 1.527, 23.006], [4.635, 6.774, 23.014], [2.901, 4.966, 21.105], [9.882, 0.41, 23.306], [2.816, 1.023, 19.31], [6.384, 7.093, 24.832], [9.885, 7.095, 24.831], [4.641, 9.499, 22.82], [4.632, 4.247, 22.824], [2.884, 0.41, 23.305], [6.526, 8.829, 16.376], [0.804, 10.571, 18.815], [1.134, 1.522, 23.022], [1.094, 9.396, 17.208], [4.636, 8.244, 24.405], [9.649, 0.364, 21.197], [2.885, 9.537, 24.774], [8.135, 2.994, 24.401], [4.913, 9.415, 20.628], [4.94, 10.6, 18.848], [8.135, 4.252, 22.819], [6.389, 1.843, 24.83], [8.134, 8.244, 24.406], [9.883, 4.287, 24.776], [6.387, 0.407, 23.304], [0.958, 5.624, 19.048], [9.932, 5.535, 21.153], [9.75, 6.84, 19.469], [8.109, 4.311, 20.793], [6.527, 8.14, 20.852], [1.135, 2.995, 24.409], [10.079, 7.086, 13.123], [2.886, 5.657, 23.31], [9.88, 9.537, 24.777], [8.098, 5.653, 19.261], [3.243, 4.833, 17.016], [7.622, 0.802, 12.347], [10.175, 5.912, 14.743], [2.472, 7.974, 17.568], [2.818, 1.104, 15.514], [4.14, 7.997, 15.397], [1.79, 6.098, 17.219], [6.109, 6.75, 14.806], [7.079, 0.807, 14.848], [6.328, 6.816, 19.242], [6.349, 0.234, 21.098], [6.65, 2.999, 20.485], [10.33, 7.73, 17.651], [6.08, 2.82, 17.593], [10.558, 4.347, 13.638], [4.236, 2.456, 19.711], [1.497, 2.437, 19.898], [3.442, 9.196, 12.122], [1.616, 2.295, 16.563], [3.134, 10.485, 20.926], [7.478, 6.343, 13.188], [8.381, 8.312, 16.866], [9.006, 0.816, 15.085], [6.241, 6.303, 17.187], [2.646, 8.208, 13.885]]}, "run_times": ["melt and quench of 2 cells with the learned potential PET-MAD, 64 runs (168 atoms): 2,030 to 7,468 s each on 4 vCPUs (AMD EPYC, Intel Xeon).", "r²SCAN relaxation, 128 runs (168 atoms): 374 to 7,427 s each on 16 vCPUs (AMD EPYC, Intel Xeon).", "HSE06 single point, 3 runs (168 atoms): 549 to 1,929 s each on 16 vCPUs (AMD EPYC, Intel Xeon)."]}